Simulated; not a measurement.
{"formula": "K3Sr2RhO6", "space_group": "C2/m", "property": "magnetic ground state among collinear orders", "method": {"name": "r²SCAN", "program": "dft", "known_error": "On insulators without a U in our tests, it told rightly whether a magnet has a net moment or is an antiferromagnet in 124 of 135, missed measured ordered moments by 0.4 μB on average, and gave an order to 9 of 22 that really have none. Its competing phases and elements may have used any of our builds. Put on one zero, their energies agreed within 0.13 meV per atom in nine of ten, but about one magnetic run in fifty ended in another state."}, "notes": ["The moments are spins alone, and a site's is that within a sphere whose radius is about 0.4 of its atom's shortest bond. That holds only a third to three quarters of a 4d or 5d ion's spin.", "A label such as O1 counts that element's sites, in the structure's order."], "caution": "Some of these results are doubtful; see the notes after them.", "structure": {"cell": {"a": 6.034, "b": 10.476, "c": 6.404, "beta": 108.2}, "sites": [["K", "2a", 0, 0, 0], ["K", "4g", 0, 0.3361, 0], ["Sr", "4h", 0, 0.1684, 0.5], ["Rh", "2d", 0, 0.5, 0.5], ["O", "4i", 0.2943, 0, 0.6833], ["O", "8j", 0.205, 0.3598, 0.6929]], "relaxed_in": "r²SCAN", "starting_structure": "a calculated one from the Alexandria database"}, "values": {"magnetic_order": "antiferromagnetic", "kind_of_order_is_decided_in_this_method": true, "net_moment_μB_per_formula_unit": 0.0, "site_moments_μB": {"Rh": [0.97, -0.97], "O1": [0.21, -0.21], "O2": [0.07, -0.07]}, "list_of_orders": [{"order": "the ground state's order (spins opposed in none of the Rh–Rh pairs at 6.04 Å, all at 6.40 Å and all at 7.30 Å)", "energy_meV_per_magnetic_atom": -1.9}, {"order": "parallel spins", "energy_meV_per_magnetic_atom": 0}, {"order": "spins opposed in 2/3 of the Rh–Rh pairs at 6.04 Å, all at 6.40 Å and none at 7.30 Å", "energy_meV_per_magnetic_atom": 2.1}, {"order": "spins opposed in 1/3 of the Rh–Rh pairs at 6.04 Å, all at 6.40 Å and all at 7.30 Å", "energy_meV_per_magnetic_atom": 2.8}]}, "ground_state": {"method": "r²SCAN", "program": "dft", "energy_above_hull_meV_per_atom": 15}, "notes_on_the_results": {"notes": ["By their coarse meshes of k-points, the list's energies can be several meV off.", "Spins are parallel out to 6.04 Å, and opposed in all of the Rh–Rh pairs at 6.40 Å and in all at 7.30 Å. The spins form alternating (001) layers, 6.1 Å apart. With its spins parallel, the net moment is 2.00 μB per formula unit, which counts the spin outside the spheres too.", "This is the lowest state found from eight collinear starts. The list's distances and energies, per Rh, are from rougher runs with fewer k-points, on the structure relaxed from parallel spins. With the full k-points, and relaxed only where that promised a gain, this state lies 1.9 meV per Rh below parallel spins. Relaxing this order promised next to no gain, so its structure is the one to which the parallel start relaxed. The list leaves out further states, from +4.2 up.", "Without a U, the gap in r²SCAN of a compound with moments on an open d shell can be several times too narrow.", "The ground state leaves out spin–orbit coupling, which is strong on Rh, and can change or remove the moments, and with them the order and any gap."]}}